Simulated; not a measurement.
{"formula": "Sr2MgAl", "space_group": "Fm-3m", "property": "plasma frequency and Fermi velocity", "method": {"name": "r²SCAN", "program": "The DFT code and BoltzTraP2 26.3.1", "known_error": "In our tests on 28 metals, its plasma frequencies missed the measured ones by 13% in the median and were mostly too high, most of all in the magnets Fe and FeSn, at 1.7 and 2.6 times the measured."}, "notes": ["BoltzTraP2 interpolated the bands from 364 irreducible k-points. The sums over the Fermi surface are at 300 K, without spin–orbit coupling. The plasma frequency is Drude's, unscreened. All electrons are taken to have one mean free path λ, which isn't calculated. Correlations that make electrons heavier are left out."], "structure": {"cell": {"a": 8.102}, "sites": [["Sr", "8c", 0.25, 0.25, 0.25], ["Mg", "4a", 0, 0, 0], ["Al", "4b", 0.5, 0.5, 0.5]], "relaxed_in": "r²SCAN", "starting_structure": "a calculated one from the Alexandria database"}, "values": {"plasma_frequency_eV": 4.12, "rms_fermi_velocity_1e5_m_per_s": 5.57, "resistivity_times_mean_free_path_1e-16_ohm_m2": 17.0}, "ground_state": {"method": "r²SCAN", "program": "dft", "energy_above_hull_meV_per_atom": 82, "magnetic_order": "none"}, "notes_on_the_results": {"notes": ["On their own k-mesh, these sums have 0.70 states per eV and atom at the Fermi level."]}, "run_times": {"this_property": ["r²SCAN single point with band energies, 7 runs (4 atoms, 7×7×7 k-mesh): from 6 s (bands at 29 k-points) to 12 s (bands at 320 k-points) on 4 vCPUs (AMD EPYC), summing to 64 s.", "BoltzTraP2, band interpolation and Boltzmann transport, 4 runs (4 atoms, 3 bands): from 6 s (72 irreducible k-points) to 7 s (364 irreducible k-points) on 4 vCPUs (AMD EPYC), summing to 26 s.", "Together these used 6.0 vCPU-minutes."]}}